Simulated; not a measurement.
{"formula": "WP4O13", "space_group": "P-1", "property": "refractive index and optical absorption", "method": {"name": "r²SCAN+rVV10 by independent particles, moved to HSE06's gap, without excitons, local fields, phonons or spin–orbit coupling", "program": "dft", "known_error": "In our tests on 54 crystals with direct gaps over 1.2 eV, it missed the refractive index measured below the gap by 3% on average, while Abbe numbers were about a quarter too high, and absorption near the edge was often only half the measured."}, "notes": ["Local fields would lower the index and the absorption most for light polarised perpendicular to its layers. In our tests on four layered semiconductors, that index less the one within the layers was 0.2 to 0.6 too high, so a large birefringence may be half the real one, and a small one many times too small or of the wrong sign. If p, d or f levels of W form a band edge, spin–orbit coupling mixes them, which can brighten a weak or forbidden transition, though not one that parity forbids, and can shrink the spread between polarisations.", "The onsets share the error of HSE06's gap. In our tests on 25 oxides of early transition metals to which it gave 2 to 4 eV, HSE06 missed the measured gap, mostly an edge of absorption, by 0.4 eV on average, and was usually too wide.", "Coordinates of k are in the reciprocal axes of the conventional cell.", "The remaining notes are on the crystal's structure and ground state.", "The gap in r²SCAN+rVV10 is typically 20 to 30% too narrow, by our tests."], "caution": "Some of these results are doubtful; see the notes after them.", "values": {"refractive_index_at_long_wavelengths": 1.87, "electronic_permittivity": 3.48, "refractive_index_at_589_nm": 1.94, "refractive_index_at_589_nm_by_polarisation": {"at 40° from c": 1.84, "at 36° from b": 1.97, "at 24° from a": 2.01}, "birefringence_at_long_wavelengths": 0.132, "birefringence_at_589_nm": 0.168, "abbe_number": 15, "onset_of_direct_absorption_at_1_per_μm_eV": 3.44, "onset_above_band_gap_eV": 0.07, "onset_of_direct_absorption_at_10_per_μm_eV": 3.66, "direct_absorption_at_589_nm_per_μm": 0, "efficiency_of_an_ideal_solar_cell_0.5_μm_thick_by_direct_absorption_percent": 1.5}, "structure": {"cell": {"a": 5.08, "b": 7.75, "c": 11.802, "alpha": 82.84, "beta": 79.74, "gamma": 84.91}, "sites": [["W", "2i", 0.0889, 0.0448, 0.2711], ["P", "2i", 0.0437, 0.3621, 0.6978], ["P", "2i", 0.3077, 0.1278, 0.8655], ["P", "2i", 0.3748, 0.409, 0.1995], ["P", "2i", 0.4821, 0.2071, 0.4134], ["O", "2i", 0.0418, 0.8084, 0.339], ["O", "2i", 0.0808, 0.0117, 0.8501], ["O", "2i", 0.1083, 0.5089, 0.612], ["O", "2i", 0.1581, 0.273, 0.2033], ["O", "2i", 0.2064, 0.5912, 0.2015], ["O", "2i", 0.2501, 0.0949, 0.3962], ["O", "2i", 0.2538, 0.8839, 0.6513], ["O", "2i", 0.2694, 0.2951, 0.7734], ["O", "2i", 0.3134, 0.1689, 0.981], ["O", "2i", 0.3897, 0.601, 0.889], ["O", "2i", 0.4296, 0.9665, 0.1957], ["O", "2i", 0.4365, 0.3788, 0.3297], ["O", "2i", 0.4883, 0.2282, 0.5331]], "relaxed_in": "r²SCAN+rVV10", "starting_structure": "a calculated one from the Materials Project"}, "ground_state": {"method": "r²SCAN+rVV10", "program": "dft", "energy_above_hull_meV_per_atom": 75, "magnetic_order": "none"}, "notes_on_the_results": {"notes": ["Every transition is moved up by 0.99 eV, which makes the least direct gap 3.38 eV, as in HSE06. That is also its band gap, to within 0.02 eV.", "The transition across r²SCAN+rVV10's least direct gap, at the zone-boundary point k = (0, 0, 0.5), is weak: its Kane energy 2|p|²/m is 0.03 eV, as a mean over polarisations. The first transition at that point whose mean Kane energy is 1 eV or more lies 1.92 eV higher.", "Some polarisation reaches 1 per μm at 3.40 eV, and at 3.57 eV all of them do, a spread of 0.17 eV. The first polarisation lies at 37° from a and the last at 43° from c, 87° apart.", "Up to 10 eV, the mean ε₂, smoothed by 0.1 eV, has peaks of 3.2 at 4.3 eV, 3.7 at 5.7 eV and 1.4 at 8.4 eV.", "Spin–orbit coupling, which is left out, narrows the least direct gap by 0.08 eV, and may move the onsets by as much.", "The remaining notes are on the crystal's structure and ground state.", "The crystal's relaxation began in space group P1 with 36 atoms in the primitive cell, and ended within 0.03 Å of the higher symmetry of space group P-1."]}, "run_times": {"this_property": ["HSE06 single point with band energies (36 atoms, 24 k-points, bands at 5 k-points): 64 s on 32 vCPUs (AMD EPYC).", "r²SCAN+rVV10 single point with independent-particle optics (36 atoms, 40 k-points, 223 bands, k·p interpolation between the k-points): 79 s on 16 vCPUs (AMD EPYC).", "r²SCAN+rVV10 single point with independent-particle optics (36 atoms, 40 k-points, 1 k-point for the optics, 60 empty bands): 48 s on 16 vCPUs (AMD EPYC).", "Together these used 68 vCPU-minutes."]}}